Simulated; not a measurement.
{"material": "amorphous Ge₇₃Ga₁₈Ta₉ oxide", "nominal_atomic_percent": {"Ga": 6.09, "Ge": 24.7, "O": 66.16, "Ta": 3.05}, "how_its_cells_were_made": "The learned potential PET-MAD-S 1.6 cooled 6 melts of about 100 atoms (starting temperature 3200 to 3600 K) at 71 to 79 K/ps, with its pressure corrected to DFT's, to 45% of their starting temperature, and then to 300 K in a few ps. VASP, in r²SCAN+rVV10 without spin, then relaxed each glass's atoms and volume at 0 K. Springs kept the hot anions from pairing. So fast a quench leaves more disorder than a real glass has, and the composition may really crystallise or unmix.", "cell": "Number 2 of 6. One cell's values scatter about the glass's.", "atoms_in_the_cell": {"Ga": 5, "Ge": 25, "O": 65, "Ta": 3}, "structure": {"method": "A learned potential's quench, last relaxed in r²SCAN+rVV10 by our DFT code.", "cubic_cell_side_angstrom": 11.441, "positions_angstrom": {"Ga": [[8.84, 0.07, 4.08], [5.47, 7.24, 1.22], [2.12, 9.48, 4.24], [10.68, 8.92, 6.69], [5.73, 6.25, 9.56]], "Ge": [[6.78, 2.47, 5.41], [7.11, 5.63, 5.08], [0.2, 0.4, 5.41], [6.66, 7.84, 7.14], [1.65, 1.44, 7.76], [0.77, 4.9, 11.05], [1.29, 5.54, 5.5], [2.62, 0.04, 2.2], [0.26, 1.89, 11.28], [9.84, 7.82, 1.05], [8.56, 10.16, 8.39], [1.98, 7.81, 7.65], [1.34, 4.34, 8.29], [6.93, 0.06, 10.71], [11.14, 7.69, 4.08], [4.21, 9.54, 6.44], [9.19, 2.79, 10.52], [7.93, 5.56, 0.01], [7.87, 1.82, 8.27], [3.64, 3.88, 10.04], [1.26, 7.5, 1.28], [3.43, 8.27, 10.45], [8.08, 8.26, 4.44], [7.37, 9.73, 1.71], [11.24, 1.19, 2.66]], "O": [[2.26, 3.99, 11.16], [7.45, 1.67, 10.06], [9.53, 6.26, 0.38], [11.4, 8.43, 0.55], [3.08, 4.38, 8.42], [7.65, 6.35, 6.53], [8.07, 9.82, 3.41], [10.03, 1.32, 11.01], [7.1, 11.32, 1.02], [2.62, 9.38, 7.18], [2.75, 7.31, 9.15], [11.3, 6.06, 4.7], [2.85, 0.43, 8.43], [9.94, 7.83, 2.82], [5.06, 2.34, 5.09], [5.45, 6.79, 7.89], [9.19, 2.89, 8.74], [9.59, 0.7, 2.55], [9.66, 8.16, 5.28], [3.73, 8.5, 4.96], [0.27, 7.7, 7.59], [2.79, 7.71, 0.55], [0.86, 11.25, 2.3], [8.07, 10.37, 10.05], [6.72, 8.62, 5.47], [10.2, 10.87, 5.16], [6.84, 2.66, 7.17], [3.08, 1.37, 3.31], [6.75, 5.97, 1.2], [8.53, 8.89, 0.72], [5.07, 7.66, 10.81], [8.3, 3.82, 0.12], [0.43, 2.35, 1.54], [3.04, 9.91, 10.27], [2.53, 5.22, 4.28], [8.06, 8.57, 7.91], [0.08, 1.77, 4.31], [8.0, 0.22, 7.6], [0.71, 5.84, 1.05], [2.47, 2.13, 6.32], [3.12, 9.95, 2.82], [5.31, 5.81, 5.08], [5.32, 11.29, 10.17], [7.51, 6.06, 9.87], [5.48, 9.29, 7.53], [2.45, 6.65, 6.33], [7.54, 1.08, 4.78], [0.19, 0.76, 7.1], [1.47, 0.9, 10.64], [4.4, 11.1, 5.66], [0.95, 2.7, 8.76], [7.71, 6.67, 3.77], [4.94, 4.9, 10.47], [4.31, 6.74, 2.61], [0.58, 8.86, 5.12], [3.5, 0.44, 0.8], [0.61, 5.51, 9.4], [5.94, 8.85, 1.93], [1.31, 7.77, 3.04], [4.05, 2.21, 10.11], [10.24, 10.05, 8.01], [11.02, 3.57, 10.89], [0.72, 4.41, 6.66], [7.43, 3.95, 4.73], [1.84, 11.19, 5.08]], "Ta": [[3.55, 1.22, 5.1], [3.85, 6.6, 4.35], [3.45, 0.39, 10.32]]}}, "density": {"method": "The volume that VASP's r²SCAN+rVV10 gave after the learned potential's quench.", "known_error": "It was 4% from the measured density (root mean square) in 45 oxide glasses and dense films.", "g_per_cm3": 4.16}, "thermal_conductivity": {"method": "Calculated by the harmonic theory of Allen and Feldman, in r²SCAN+rVV10 without spin, by our plane-wave PAW DFT code. That relaxed the cell's atoms again at its volume, to 0.003 eV/Å, and found its force constants by perturbation theory, at 500 eV and Γ. They were interpolated to 4×4×4 wavevectors, with the long-ranged forces of the Born charges. A mode's diffusivity sums its couplings to the others by the heat flux, and we gave that sum's delta function a Gaussian's standard deviation of 1.1 meV, which is four spacings of the lower half of the modes. The modes have Bose–Einstein statistics, and the structure is frozen at every temperature. Anharmonicity, the long free paths of sound waves, any electrons' heat and a film's interfaces are left out.", "known_error": "It usually reads low, and it failed its check on films. For about 55 bulk oxide glasses at room temperature, it gave a median 0.8 of the measured value, and 0.65 to 1.1 for eight in ten. About a quarter of those were measured as diffusivities, which we multiplied by our own heat capacities. For 19 oxide and nitride films the median was 0.8 too, but that range was 0.5 to 1.6, and it predicted the changes between one laboratory's films no better than assuming none. In–Zn and In–Ga–Zn oxides read 0.45 to 0.75, and no oxide of Hf or Zr could be checked. Other temperatures are nearly unchecked, and the cold values can be much lower still, as Si₃N₄'s was at 100 K.", "at_300_k_w_per_m_k": 0.528, "along_x_y_and_z_at_300_k_w_per_m_k": [0.51, 0.512, 0.562], "by_temperature_w_per_m_k": {"100 K": 0.33, "150 K": 0.414, "200 K": 0.466, "250 K": 0.501, "300 K": 0.528, "400 K": 0.564, "500 K": 0.586, "600 K": 0.599}}, "dielectric_response": {"method": "Perturbation theory in r²SCAN+rVV10 by our DFT code, on a shifted 2×2×2 mesh, with the ions' part from the harmonic modes at Γ. One soft mode can dominate that part in a cell.", "known_error": "These weren't themselves checked against measurements. In 356 oxide cells both constants were a median 2% above those of a method in VASP, whose static constant erred by about 25% against measured oxides. That one was 1.6 to 1.8 times too high for five of nine films with much La or Zr, and only 0.4 to 0.6 of the four highest measured constants, those of Nb₂O₅, SrTa₂O₆, LaLuO₃ and a bismuth borate.", "electronic_dielectric_constant": 2.87, "static_dielectric_constant": 7.39, "mean_born_charges_e": {"Ga": 2.92, "Ge": 3.33, "O": -1.75, "Ta": 5.25}}, "run_times": ["r²SCAN+rVV10 relaxation, perturbation theory with a field and Allen–Feldman sums in our DFT code (98 atoms): 702 s on 16 vCPUs (AMD EPYC)."]}